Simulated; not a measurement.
{"formula": "Ti8Co2Bi", "space_group": "C2/m", "property": "a calculation that gave no result", "of": {"calculation": "a search for hops corrected by DFT", "settings": {"ion": "Ti", "by": "interstitial", "directions": 1}}, "method": {"name": "a search for hops corrected by DFT, for the crystal as relaxed in r²SCAN", "program": "UPET 0.3.1, and the DFT code"}, "notes": ["The remaining notes are on the crystal's structure and ground state.", "r²SCAN puts the magnetic metals Cr, Fe and Co too low in energy beside many of their compounds, so one that has been made can seem unstable, most of all where that element is among its competing phases.", "r²SCAN can give a metal moments that are too large, or that the real one lacks, and can choose the wrong order."], "caution": "The crystal's structure or ground state is in some doubt; see the notes after the results.", "structure": {"cell": {"a": 14.573, "b": 4.124, "c": 6.903, "beta": 118.11}, "sites": [["Ti", "4i", 0.0927, 0, 0.4752], ["Ti", "4i", 0.1872, 0, 0.9519], ["Ti", "4i", 0.3119, 0, 0.7073], ["Ti", "4i", 0.4489, 0, 0.2692], ["Co", "4i", 0.31, 0, 0.356], ["Bi", "2a", 0, 0, 0]], "relaxed_in": "r²SCAN", "starting_structure": "a calculated one from the Alexandria database"}, "ground_state": {"method": "r²SCAN", "program": "dft", "energy_above_hull_meV_per_atom": 53, "magnetic_order": "antiferromagnetic", "kind_of_order_is_decided_in_this_method": false}, "notes_on_the_results": {"notes": ["No barrier is given for interstitial Ti, since one candidate hop's saddle wasn't reached or wasn't sought, and the learned potential's rough energy halfway along it, 0.18 eV in this supercell, leaves open that this hop gives a lower path, once 0.41 eV is allowed for that energy's error. The search ran in the learned potential PET-OMat, in a supercell of 66 atoms that repeats every 9.6 Å, with the crystal's lattice held. The interstitial is neutral, since the crystal is a metal. As the potential relaxes it in this supercell, without DFT, the interstitial can rest in several forms. Form A is a pair of Ti atoms 2.28 Å apart that share one Ti3 site. Form B, which is 0.10 eV higher, is at (0.00, 0.50, 0.00), with 4 Ti at 2.52 to 2.61 Å and 2 Bi at 2.74 Å. Form C, which is 0.74 eV higher, is spread out, with 3 Ti atoms off their sites in place of 2, whose sites span 2.88 Å. In r²SCAN, form A is the lowest, and form C is 0.07 eV higher and form B is 0.24 eV higher. As DFT relaxed form C, an atom moved 0.9 Å, so its energy may be another form's. Energies are counted from the interstitial's lowest form, and the potential's values, in the same supercell, are in brackets. Those values, all of the potential's other figures below and the lengths of the hops come from structures that the potential relaxed and DFT didn't. The interstitial's hop calculated in r²SCAN is one from form A to form A, in which 3 atoms move together, by 1.85, 1.17 and 1.12 Å, with its saddle at 0.07 eV (0.21). The potential's own energies, on structures that it relaxed and DFT didn't, give 0.21 eV in this supercell. Taken as they stand, DFT's give a path along b at 0.07 eV. That figure is at best an upper limit, and doesn't count as a value. For such a defect a potential can be much farther from DFT than for a simple ion in a salt. In the supercell the potential has 0.21 eV for the saddle that limits its own easiest path, and on the same structures, with no atom moved, a second potential, MACE-MPA-0, has −0.02 eV.", "The remaining notes are on the crystal's structure and ground state.", "The magnetic order is undecided, since the lowest states are too close to rank with confidence."]}, "run_times": {"this_calculation": ["The learned potential PET-OMat, relaxations and nudged elastic bands for an interstitial's hops, then single points of the smaller cell in MACE-MPA-0 (67 atoms, at least 9 paths, minima and saddles relaxed again with 265 atoms): 99 min on 16 vCPUs (AMD EPYC).", "The learned potential PET-OMat, finite-difference Hessian to precondition DFT's steps, 4 runs (67 atoms): 45 to 49 s each on 4 vCPUs (AMD EPYC), summing to 3.1 min.", "r²SCAN single point, 19 runs (67 atoms, 63 k-points, spin-polarised): 4.5 to 20 min each on 16 vCPUs, summing to 3.7 h.", "Together these used 85 vCPU-hours."]}}